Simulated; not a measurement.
{"formula": "Sc3CuAl3Sn2", "space_group": "P-62m", "property": "orbital make-up of the electronic states", "method": {"name": "r²SCAN, with Löwdin's projections of the states", "program": "our DFT code", "known_error": "In our tests on 61 crystals, our DFT code and VASP agreed within 0.05 eV on a centre and 1 point on a share nine times in ten, but another choice of orbitals often changes a share by 10 to 60% of itself, and typically moves a centre by 0.1 eV, or by 0.3 for an early metal's d and 0.7 for a metal's p."}, "notes": ["Our DFT code projects the states on free atoms' orbitals, made orthogonal by Löwdin's method, and our own script averages over energy, so counts and shares are approximate.", "A shell's centre is the mean energy of the middle 80% of its filled states, over all its element's atoms, and its marks are the means around their 10% and 90% points. Its count includes its share of the bonds, so a formally empty shell has one too.", "Energies are from the Fermi level, and states are counted down to −12 eV, or −17 for Sc 3d, Al 3p, Sn 5s and Sn 5p. A shell may have gaps between its marks, so its centre is a mean and needn't be a level. Weight in a distant band can pull a mark far out, and the centre too.", "Densities of states are of both spins, and are converged to about 5%, except beside narrow peaks and in dips. Those at the Fermi level are averaged over about 0.1 eV, so beside a steep edge they take in its tail.", "The rest of the states lies in shells that aren't named, such as most elements' outer s, or in no orbital, as between the atoms. Most metals' empty p shells aren't projected on, so their neighbours' counts and shares take in part of that weight.", "The d shell of Sc is wide enough to take in part of the neighbours' states, so its weight in the filled states and at the Fermi level can be too high.", "These states are calculated without spin–orbit coupling, which would split Sn 5p."], "structure": {"cell": {"a": 7.052, "c": 4.042}, "sites": [["Sc", "3f", 0.3841, 0, 0], ["Cu", "1a", 0, 0, 0], ["Al", "3g", 0.7743, 0, 0.5], ["Sn", "2d", "1/3", "2/3", 0.5]], "relaxed_in": "r²SCAN", "starting_structure": "a calculated one from the Alexandria database"}, "values": {"filled_shells": {"Sc 3d": {"electrons_per_atom": 1.9, "centre_eV": -1.94, "lower_mark_eV": -5.6, "upper_mark_eV": -0.2}, "Cu 3d": {"electrons_per_atom": 9.7, "centre_eV": -4.04, "lower_mark_eV": -4.7, "upper_mark_eV": -3.2}, "Al 3p": {"electrons_per_atom": 2.4, "centre_eV": -3.66, "lower_mark_eV": -8.1, "upper_mark_eV": -1.0}, "Sn 5s": {"electrons_per_atom": 1.3, "centre_eV": -8.19, "lower_mark_eV": -9.8, "upper_mark_eV": -4.0}, "Sn 5p": {"electrons_per_atom": 3.1, "centre_eV": -3.08, "lower_mark_eV": -6.1, "upper_mark_eV": -1.1}}, "states_at_the_fermi_level_per_eV_per_atom": 0.46, "mean_states_per_eV_per_atom_in_ranges_from_the_fermi_level": {"−1.5 to 0 eV": 0.41, "−0.3 to 0 eV": 0.47, "0 to 0.3 eV": 0.54, "0 to 1.5 eV": 0.62}, "shares_at_the_fermi_level_percent": {"Sc 3d": 60, "Al 3p": 15, "Sn 5p": 11, "Cu 3d": 3, "Sn 5s": 1, "the rest": 10}, "states_at_the_fermi_level_per_eV_per_atom_of_its_element": {"Sc 3d": 0.83, "Cu 3d": 0.13, "Al 3p": 0.2, "Sn 5s": 0.015, "Sn 5p": 0.23}}, "ground_state": {"method": "r²SCAN", "program": "our DFT code", "energy_above_hull_meV_per_atom": 41, "magnetic_order": "none"}, "notes_on_the_results": {"notes": ["Within 1.5 eV of the Fermi level the density of states, per eV and atom and averaged over about 0.1 eV, is highest (1.13) at +1.15 eV. Within 1.5 eV of the Fermi level it is lowest (0.20) at +0.75 eV."]}, "run_times": {"this_property": ["Our DFT code, r²SCAN single point with density of states (9 atoms, 324 k-points, 1,936-point k-mesh for the density of states): 17 s on 16 vCPUs (AMD EPYC)."]}}